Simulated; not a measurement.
{"formula": "CuP2O6", "space_group": "C2/c", "property": "magnetic ground state among collinear orders", "method": {"name": "r²SCAN+U (U = 3 eV on Cu)", "program": "dft", "known_error": "It can choose the wrong order, or give one to a crystal that really has none, and on three antiferromagnets of divalent Cu in our tests, r²SCAN with a U made the strongest coupling 1.3 to 1.9 times the measured one. Its competing phases and elements may have used any of our builds. Put on one zero, their energies agreed within 0.13 meV per atom in nine of ten, but about one magnetic run in fifty ended in another state."}, "notes": ["The moments are spins alone, and a site's is that within a sphere whose radius is about 0.4 of its atom's shortest bond.", "A label such as O1 counts that element's sites, in the structure's order.", "A crystal with this formula and space group has been made, but this one began from another, predicted structure, and needn't have the same arrangement of atoms.", "In our tests on ten oxides and oxychlorides of divalent Cu, the gap in r²SCAN with a U missed measured ones by 0.4 eV on average, and was from 1.0 too narrow to 0.4 too wide."], "caution": "Some of these results are doubtful; see the notes after them.", "structure": {"cell": {"a": 10.629, "b": 11.348, "c": 4.659, "beta": 112.87}, "sites": [["Cu", "4e", 0, 0.2084, 0.25], ["P", "8f", 0.213, 0.4224, 0.5229], ["O", "8f", 0.1247, 0.3204, 0.5209], ["O", "8f", 0.1364, 0.0897, 0.3183], ["O", "8f", 0.168, 0.4658, 0.1719]], "relaxed_in": "r²SCAN+U (U = 3 eV on Cu)", "starting_structure": "a calculated one from the Alexandria database"}, "values": {"magnetic_order": "antiferromagnetic", "kind_of_order_is_decided_in_this_method": true, "net_moment_μB_per_formula_unit": 0.0, "site_moments_μB": {"Cu": [0.77, -0.77], "O1": [0.04, -0.04], "O2": [0.03, -0.03]}, "list_of_orders": [{"order": "the ground state's order (spins opposed in none of the Cu–Cu pairs at 4.66 Å, all at 4.99 Å and all at 5.27 Å)", "energy_meV_per_magnetic_atom": -0.8}, {"order": "spins opposed in all of the Cu–Cu pairs at 4.66 Å, all at 4.99 Å and half at 5.27 Å", "energy_meV_per_magnetic_atom": -0.8}, {"order": "spins opposed in none of the Cu–Cu pairs at 4.66 Å, all at 4.99 Å and none at 5.27 Å", "energy_meV_per_magnetic_atom": -0.7}, {"order": "spins opposed in all of the Cu–Cu pairs at 4.66 Å, half at 4.99 Å and half at 5.27 Å", "energy_meV_per_magnetic_atom": -0.4}, {"order": "parallel spins", "energy_meV_per_magnetic_atom": 0}]}, "ground_state": {"method": "r²SCAN+U", "program": "dft", "energy_above_hull_meV_per_atom": 35}, "notes_on_the_results": {"notes": ["By their coarse meshes of k-points, the list's energies can be several meV off.", "The lowest orders that were compared lie within 1 meV per magnetic atom of each other, so in this method the crystal would order only below about 10 K, if at all, unless other pairs of spins couple more strongly.", "The crystal lies 35 meV per atom above another structure of this formula, a measured one (COD 1007060) in space group C2/c too but with its atoms arranged differently.", "Spins are parallel out to 4.66 Å, and opposed in all of the Cu–Cu pairs at 4.99 Å and in all at 5.27 Å. The spins form alternating (110) layers, 3.1 to 4.3 Å apart.", "This is the lowest state found from ten collinear starts. The list's distances and energies, per Cu, are from rougher runs with fewer k-points, on the structure relaxed from parallel spins. With the full k-points, and relaxed only where that promised a gain, this state lies 0.8 meV per Cu below parallel spins. Relaxing this order promised next to no gain, so its structure is the one to which the parallel start relaxed. The list leaves out further states, from −0.4 up.", "The electrons with a U may settle in several states, and this is the lowest that a search found in this cell."]}}